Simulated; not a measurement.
{"formula": "BaCu2Ga", "space_group": "R-3m", "property": "orbital make-up of the electronic states", "method": {"name": "r²SCAN, with Löwdin's projections of the states", "program": "our DFT code", "known_error": "In our tests on 61 crystals, our DFT code and VASP agreed within 0.05 eV on a centre and 1 point on a share nine times in ten, but another choice of orbitals often changes a share by 10 to 60% of itself, and typically moves a centre by 0.1 eV, or by 0.3 for an early metal's d and 0.7 for a metal's p."}, "notes": ["Our DFT code projects the states on free atoms' orbitals, made orthogonal by Löwdin's method, and our own script averages over energy, so counts and shares are approximate.", "A shell's centre is the mean energy of the middle 80% of its filled states, over all its element's atoms, and its marks are the means around their 10% and 90% points. Its count includes its share of the bonds, so a formally empty shell has one too.", "Energies are from the Fermi level, and states are counted down to −12 eV, or −17 for Ba 5p, Ga 4s and Ga 4p. A shell may have gaps between its marks, so its centre is a mean and needn't be a level. Weight in a distant band can pull a mark far out, and the centre too.", "Densities of states are of both spins, and are converged to about 5%, except beside narrow peaks and in dips. Those at the Fermi level are averaged over about 0.1 eV, so beside a steep edge they take in its tail.", "The rest of the states lies in shells that aren't named, such as most elements' outer s, or in no orbital, as between the atoms. Most metals' empty p shells aren't projected on, so their neighbours' counts and shares take in part of that weight.", "The empty d shell of Ba is projected on for the shares, and not for the counts.", "The d shell of Ba is wide enough to take in part of the neighbours' states, so its weight at the Fermi level can be too high.", "These states are calculated without spin–orbit coupling, which would split Ba 5p."], "structure": {"cell": {"a": 4.276, "c": 17.022}, "sites": [["Ba", "3a", 0, 0, 0], ["Cu", "6c", 0, 0, 0.1852], ["Ga", "3b", 0, 0, 0.5]], "relaxed_in": "r²SCAN", "starting_structure": "a calculated one from the Materials Project"}, "values": {"filled_shells": {"Ba 5p": {"electrons_per_atom": 6.0, "centre_eV": -14.11, "lower_mark_eV": -14.4, "upper_mark_eV": -13.9}, "Cu 3d": {"electrons_per_atom": 9.8, "centre_eV": -3.13, "lower_mark_eV": -4.0, "upper_mark_eV": -2.3}, "Ga 4s": {"electrons_per_atom": 1.4, "centre_eV": -6.64, "lower_mark_eV": -8.3, "upper_mark_eV": -2.1}, "Ga 4p": {"electrons_per_atom": 3.2, "centre_eV": -2.37, "lower_mark_eV": -5.4, "upper_mark_eV": -0.3}}, "states_at_the_fermi_level_per_eV_per_atom": 0.45, "mean_states_per_eV_per_atom_in_ranges_from_the_fermi_level": {"−1.5 to 0 eV": 0.47, "−0.3 to 0 eV": 0.57, "0 to 0.3 eV": 0.42, "0 to 1.5 eV": 0.53}, "shares_at_the_fermi_level_percent": {"Ga 4p": 36, "Ba 5d": 34, "Cu 3d": 13, "Ga 4s": 2, "the rest": 15}, "states_at_the_fermi_level_per_eV_per_atom_of_its_element": {"Ba 5d": 0.6, "Cu 3d": 0.12, "Ga 4s": 0.038, "Ga 4p": 0.64}}, "ground_state": {"method": "r²SCAN", "program": "our DFT code", "energy_above_hull_meV_per_atom": 5, "magnetic_order": "none"}, "notes_on_the_results": {"notes": ["Within 1.5 eV of the Fermi level the density of states, per eV and atom and averaged over about 0.1 eV, is highest (0.93) at the upper end of that range. Within 1.5 eV of the Fermi level it is lowest (0.37) at +1.15 eV."]}, "run_times": {"this_property": ["Our DFT code, r²SCAN single point with density of states, 2 runs (4 atoms, 10×10×10 k-mesh, 18×18×18 k-mesh for the density of states): 8 to 12 s each on 16 vCPUs (AMD EPYC).", "Of these, the runs added for the analysis of the shells used 2.1 vCPU-minutes.", "Of these, the runs added for the analysis of the Fermi level used 3.2 vCPU-minutes."]}}